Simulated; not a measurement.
{"formula": "CaLa2Te2", "space_group": "P4/mbm", "property": "band gap", "method": {"name": "HSE06, without phonons or spin–orbit coupling", "program": "dft", "known_error": "In our tests HSE06 left no gap in two magnets that are measured to have one of about 1 eV or more."}, "notes": ["The calculation keeps the crystal's symmetry, so it could miss a gap that needs orbitals or charges to order, or atoms to pair."], "caution": "The crystal's structure or ground state is in some doubt; see the notes after the results.", "values": {"band_gap_eV": 0.0}, "structure": {"cell": {"a": 8.636, "c": 4.305}, "sites": [["Ca", "2a", 0, 0, 0], ["La", "4h", 0.1502, 0.6502, 0.5], ["Te", "4g", 0.3494, 0.8494, 0]], "relaxed_in": "r²SCAN+rVV10", "starting_structure": "a calculated one from the Alexandria database"}, "ground_state": {"method": "r²SCAN+rVV10", "program": "dft", "energy_above_hull_meV_per_atom": 103, "band_gap_eV": 0.0, "band_gap_with_spin_orbit_eV": 0.0, "magnetic_order": "antiferromagnetic", "kind_of_order_is_decided_in_this_method": false}, "notes_on_the_results": {"notes": ["The remaining notes are on the crystal's structure and ground state.", "The magnetic order is undecided, since the lowest states are too close to rank with confidence. DFT often gives a metal weak moments that the real one lacks, so this one's may not be real.", "In its magnetic order, a distortion strains the crystal by up to 0.2%, which is averaged out in the structure that is given."]}, "run_times": {"this_property": ["HSE06 single point with band energies (20 atoms, 24 k-points, bands at 13 k-points, spin-polarised): 2.8 min on 32 vCPUs (AMD EPYC)."]}}